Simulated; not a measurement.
{"formula": "Th2Ga2Te", "space_group": "R-3m", "property": "optical response and colour of a metal", "method": {"name": "r²SCAN+rVV10", "program": "dft", "known_error": "In our tests on 21 metals, its reflectance near 633 nm missed the measured one by 4 percentage points in the median, but by 19 to 28 in copper, TiN and AuAl₂, and in an earlier test by 38 in VN."}, "notes": ["The spectrum is that of independent particles, without local fields or spin–orbit coupling. The free electrons' damping isn't calculated, but taken as 0.1 eV. The transitions between bands are smeared by 0.1 eV, and their lifetimes, which would smooth peaks and dips, are left out.", "A reflectance is a flat surface's at normal incidence, and the colour is that of its mirror reflection in daylight. They and ε are means over polarisations. The film is free-standing and has that mean ε, and the sunlight is AM1.5G. The sphere is far smaller than the wavelength, and a value for a range is a mean over photon energy.", "The lowest plasmon is taken as the first energy at which ε₁ rises through zero with an ε₂ under 2, or under 5 if that zero is sharp. The strongest peak of energy loss can lie far higher. Over 8 eV ε₁ often grazes zero, so the plasmon can be many eV wide, and another zero could have counted. Its energy hasn't been tested against measurement."], "structure": {"cell": {"a": 4.223, "c": 25.111}, "sites": [["Th", "6c", 0, 0, 0.4187], ["Ga", "6c", 0, 0, 0.1682], ["Te", "3a", 0, 0, 0]], "relaxed_in": "r²SCAN+rVV10", "starting_structure": "a guess, made by putting other elements into another crystal's structure, and relaxing or resizing it with learned potentials"}, "values": {"unscreened_plasma_energy_of_free_electrons_eV": 3.19, "least_unscreened_plasma_energy_over_polarisations_eV": 2.15, "polarisation_of_plasmon_and_onset": "across c", "lowest_plasmon_eV": 14.84, "interband_onset_eV": null, "reflectance_percent": {"450 nm": 42, "550 nm": 44, "633 nm": 48, "650 nm": 50}, "permittivity_at_633_nm": {"ε1": 1.6, "ε2": 15}, "interband_ε2": {"0.5 eV": 42, "0.75 eV": 21, "1 eV": 20, "1.25 eV": 26, "1.5 eV": 25, "2 eV": 14, "3 eV": 11, "5 eV": 11}, "colour_CIELAB": {"L*": 73, "a*": 1, "b*": 3, "C*": 4}, "sunlight_absorbed_by_an_opaque_piece_percent": 49, "daylight_through_a_10_nm_film_percent": 31, "width_of_hyperbolic_range_eV": 0.0, "absorption_of_a_small_sphere_in_water_um2_per_um3": {"400 to 700 nm": 17, "700 to 1350 nm": 6.1}, "mean_interband_ε2_from_800_to_2500_nm": 25}, "ground_state": {"method": "r²SCAN+rVV10", "program": "dft", "energy_above_hull_meV_per_atom": 0, "magnetic_order": "none"}, "notes_on_the_results": {"notes": ["The free electrons' plasma energy is 3.19 eV (3.6 across c and 2.2 along c). The plasmon is given for light polarised across c, where the crystal conducts best. That polarisation's ε₁ first rises through zero at 1.10 eV, but with an ε₂ of 19 that is too damped to count as a plasmon. The lowest zero that is sharp, or has little loss, is the plasmon at 14.84 eV.", "Up to 8 eV, the mean ε₂ of the transitions between bands has local peaks of 27 at 1.4 eV and 12 at 4.2 eV. For light polarised across c, the ε₂ of the transitions between bands is already over 1 at 0.3 eV, the lowest energy that is looked at, so no onset is given. A clear window, in which it stays under 1 just above the plasmon, is looked for only where the plasmon lies under 5 eV.", "At 633 nm, by axis, ε is 3.8 + 17i across c and −2.8 + 10i along c.", "The absorption of a small sphere of it in water has no strong, clear peak between 0.5 and 5 eV, but rises to 45 μm² per μm³ by 5 eV. The sphere's plasmon needs ε₁ near −3.5 and a small ε₂.", "From 0.41 eV to 1.09 eV, ε₁ is negative for one polarisation and positive for another, and that is the widest of several such stretches. But to count as hyperbolic it has to be larger in size than ε₂ in both, and no such range is 0.05 eV wide. Within that stretch it comes nearest at 0.64 eV, where ε is −34 + 39i across c and 22 + 12i along c."]}, "run_times": {"this_property": ["r²SCAN+rVV10 single point with independent-particle optics (5 atoms, 500 k-points, 95 bands, k·p interpolation between the k-points): 58 s on 4 vCPUs (Intel Xeon)."]}}